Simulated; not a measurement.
{"formula": "TiFe6Ga6", "space_group": "Immm", "property": "orbital make-up of the electronic states", "method": {"name": "r²SCAN, with Löwdin's projections of the states", "program": "our DFT code", "known_error": "In our tests on 61 crystals, our DFT code and VASP agreed within 0.05 eV on a centre and 1 point on a share nine times in ten, but another choice of orbitals often changes a share by 10 to 60% of itself, and typically moves a centre by 0.1 eV, or by 0.3 for an early metal's d and 0.7 for a metal's p."}, "notes": ["Our DFT code projects the states on free atoms' orbitals, made orthogonal by Löwdin's method, and our own script averages over energy, so counts and shares are approximate.", "A shell's centre is the mean energy of the middle 80% of its filled states, over all its element's atoms, and its marks are the means around their 10% and 90% points. Its count includes its share of the bonds, so a formally empty shell has one too.", "Energies are from the Fermi level, and states are counted down to −12 eV, or −17 for Ti 3d, Ga 4s and Ga 4p. A shell may have gaps between its marks, so its centre is a mean and needn't be a level. Weight in a distant band can pull a mark far out, and the centre too.", "Densities of states are of both spins, and are converged to about 5%, except beside narrow peaks and in dips. Those at the Fermi level are averaged over about 0.1 eV, so beside a steep edge they take in its tail.", "The rest of the states lies in shells that aren't named, such as most elements' outer s, or in no orbital, as between the atoms. Most metals' empty p shells aren't projected on, so their neighbours' counts and shares take in part of that weight.", "The remaining notes are on the crystal's structure and ground state.", "r²SCAN can give a metal moments that are too large, or that the real one lacks, and can choose the wrong order."], "values": {"filled_shells": {"Ti 3d": {"electrons_per_atom": 2.9, "centre_eV": -1.69, "lower_mark_eV": -5.1, "upper_mark_eV": -0.4}, "Fe 3d": {"electrons_per_atom": 6.8, "centre_eV": -2.63, "lower_mark_eV": -4.6, "upper_mark_eV": -0.9}, "Ga 4s": {"electrons_per_atom": 1.2, "centre_eV": -6.82, "lower_mark_eV": -9.8, "upper_mark_eV": -2.6}, "Ga 4p": {"electrons_per_atom": 2.4, "centre_eV": -3.64, "lower_mark_eV": -8.1, "upper_mark_eV": -0.9}}, "states_at_the_fermi_level_per_eV_per_atom": 0.42, "mean_states_per_eV_per_atom_in_ranges_from_the_fermi_level": {"−1.5 to 0 eV": 0.7, "−0.3 to 0 eV": 0.41, "0 to 0.3 eV": 0.51, "0 to 1.5 eV": 0.62}, "shares_at_the_fermi_level_percent": {"Fe 3d": 55, "Ga 4p": 22, "Ti 3d": 17, "Ga 4s": 3, "the rest": 4}, "states_at_the_fermi_level_per_eV_per_atom_of_its_element": {"Ti 3d": 0.91, "Fe 3d": 0.5, "Ga 4s": 0.031, "Ga 4p": 0.2}}, "structure": {"cell": {"a": 4.955, "b": 8.415, "c": 8.537}, "sites": [["Ti", "2a", 0, 0, 0], ["Fe", "4h", 0, 0.2555, 0.5], ["Fe", "8k", 0.25, 0.25, 0.25], ["Ga", "4g", 0, 0.3203, 0], ["Ga", "4i", 0, 0, 0.3378], ["Ga", "4j", 0.5, 0, 0.172]], "relaxed_in": "r²SCAN", "starting_structure": "a calculated one, made by putting other elements into a structure from the Materials Project or the Crystallography Open Database and relaxing it with the learned potential PET-OMat"}, "ground_state": {"method": "r²SCAN", "program": "our DFT code", "energy_above_hull_meV_per_atom": 0, "magnetic_order": "ferromagnetic"}, "notes_on_the_results": {"notes": ["Within 1.5 eV of the Fermi level the density of states, per eV and atom and averaged over about 0.1 eV, is highest (1.06) at +1.45 eV. Within 1.5 eV of the Fermi level it is lowest (0.40) at −0.15 eV."]}, "run_times": {"this_property": ["Our DFT code, r²SCAN single point with density of states (13 atoms, 8×8×8 k-mesh, 15×15×15 k-mesh for the density of states, spin-polarised): 2.3 min on 16 vCPUs (AMD EPYC)."]}}